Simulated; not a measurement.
{"material": "Ba", "space_group": "Im-3m (229)", "method": "Plane-wave PAW DFT in our DFT code, on a perfect, fully ordered crystal, which may really be disordered, or stable only at another pressure or temperature. The main method, r²SCAN, relaxed it at 0 K within its space group, and searched its primitive cell for a lower electronic or magnetic state. Its Fermi surface is in r²SCAN, PBEsol, LAK (the meta-GGA of Lebeda, Aschebrock and Kümmel), HSE06 and r²SCAN with spin–orbit coupling, all from that structure and any moments, with no further search. Spin–orbit coupling is left out unless it's named. The interpolated bands were cut into sheets at a row of energies, for a thermal mean at 295 K, and Chambers's formula was summed over the electrons' semiclassical orbits on them, without magnetic breakdown. Except in any section on phonons, the scattering isn't calculated. Every state is assumed to have either the same mean free path λ or the same relaxation time, whose size then cancels from the weak-field Hall coefficient.", "definitions": "The Hall tensor R is that of E = (R B) × J, and is negative for electrons. Its mean is a third of its trace. The Hall density is 1/|eR|, from that mean, and counts the carriers only for a single round pocket. ρλ is the resistivity times an equal path, and its mean is that of the mean conductivity. The Hall mobility is the size of the mean R over the mean resistivity, so in an anisotropic metal it mixes directions. It's left out where the anisotropy is extreme, or puts it above the mobility for every choice of axes. The ballistic conductance is per area of the named plane. x lies along a, y in the plane of a and b, and z at right angles to both.", "tests": "Our tests, as shares of a Hall tensor's largest component (or of 0.5e-10 m³/C, if that is more), for assumed scattering: in the main method, finer meshes and sheets moved about 4,000 metals' tensors at 0 K by a median 0.3%, about one in 100 by over 10%, and the worst by 56%. Our own sum over the triangles stands in for the orbits where the usual sheets failed, where ρλ differs over tenfold between directions, or where the tensors at 0 and 295 K lie very far apart. In PBEsol, VASP with BoltzTraP2 repeated 131 cells of up to 8 atoms within a median 2.5% for equal paths and 5% for equal times, though a tenth were over about 20% off, and the worst 73%. The finer settings moved the mean transverse magnetoresistance at 100 T nm by a median 0.3% of itself and up to 20%, where it's over 0.001%. HSE06's k-mesh is twice as coarse as the others', and neither it nor the phonons' meshes were tested.", "lab_check": "Our Hall coefficients missed their lab check, which was fixed beforehand for equal paths. In 16 nonmagnetic elements at room temperature, the main method's differed from the measured ones by a median 59%, and had the wrong sign in 5 of the 14 that aren't near zero. For equal times they differed by 41%, with one of those signs wrong and another value near zero, and with the phonons' own scattering by 24% (in 15), with none wrong. Most of the measurements were taken at second hand, and one doubtful one was left out.", "series": ["Elemental metals: Hall coefficients"], "doubts": ["Some of these results are doubtful; see the notes after them."], "with_the_phonons'_scattering": {"method": "The linearised Boltzmann equation was solved at 295 K, at each functional's own 0 K lattice and without spin–orbit coupling, with harmonic phonons and their couplings from density-functional perturbation theory. It leaves out thermal expansion, anharmonicity, defects and all other scattering. The mean free path is ρλ over the resistivity, averaged over three axes.", "by_method": {"r²SCAN": {"Hall_coefficient_1e-10_m3_C": 12.9, "resistivity_uohm_cm": 24.5, "mean_free_path_nm": 10.4, "Hall_mobility_cm2_V_s": 53.0, "cell_lengths_A": [5.07, 5.07, 5.07]}, "PBEsol": {"Hall_coefficient_1e-10_m3_C": 10.9, "resistivity_uohm_cm": 30.0, "mean_free_path_nm": 7.53, "Hall_mobility_cm2_V_s": 36.0, "cell_lengths_A": [4.881, 4.881, 4.881]}, "RPBE": {"Hall_coefficient_1e-10_m3_C": 17.9, "resistivity_uohm_cm": 28.6, "mean_free_path_nm": 10.1, "Hall_mobility_cm2_V_s": 63.0, "cell_lengths_A": [5.155, 5.155, 5.155]}}, "the_resistivity's_lab_check": "This method passed its lab check on elemental metals. At room temperature the main method differed from the measured phonon-limited resistivities of 7 nonmagnetic cubic metals by 8% on average (6 too low), and gave no value for one hexagonal one. In the one magnet, whose scattering by spins it leaves out, it was 55% too low. It differed from less certain values for Ru by 13% on average (all too low)."}, "Hall_coefficient_at_295_K_for_assumed_scattering_1e-10_m3_C": {"r²SCAN": {"equal_mean_free_paths": 6.37, "equal_relaxation_times": 7.72}, "PBEsol": {"equal_mean_free_paths": 9.12, "equal_relaxation_times": 10.8}, "LAK": {"equal_mean_free_paths": 5.74, "equal_relaxation_times": 6.95}, "HSE06": {"equal_mean_free_paths": 7.76, "equal_relaxation_times": 10.3}, "r²SCAN with spin–orbit coupling": {"equal_mean_free_paths": 6.46, "equal_relaxation_times": 7.68}}, "its_mean_for_equal_paths": {"sign": "All 5 methods with a value have it positive, though they share that assumption.", "range_across_methods_1e-10_m3_C": 3.38, "as_percent_of_their_mean_size": 48.0}, "from_that_mean": {"r²SCAN": {"sign": "as of holes", "Hall_density_1e22_per_cm3": 0.98, "Hall_density_per_atom": 0.639, "Hall_mobility_for_each_nm_of_path_cm2_V_s": 2.5}, "PBEsol": {"sign": "as of holes", "Hall_density_1e22_per_cm3": 0.684, "Hall_density_per_atom": 0.446, "Hall_mobility_for_each_nm_of_path_cm2_V_s": 3.35}, "LAK": {"sign": "as of holes", "Hall_density_1e22_per_cm3": 1.09, "Hall_density_per_atom": 0.709, "Hall_mobility_for_each_nm_of_path_cm2_V_s": 2.3}, "HSE06": {"sign": "as of holes", "Hall_density_1e22_per_cm3": 0.804, "Hall_density_per_atom": 0.524, "Hall_mobility_for_each_nm_of_path_cm2_V_s": 2.84}, "r²SCAN with spin–orbit coupling": {"sign": "as of holes", "Hall_density_1e22_per_cm3": 0.965, "Hall_density_per_atom": 0.629, "Hall_mobility_for_each_nm_of_path_cm2_V_s": 2.5}}, "by_band_in_r²SCAN_for_equal_paths": {"about": "The bands near the Fermi level, upwards in energy, but for those with next to no part. Two that a screw axis sticks together on a face of the zone count as one.", "bands": [{"percent_of_the_conductivity": 64.6, "part_of_the_mean_Hall_coefficient_1e-10_m3_C": 9.72}, {"percent_of_the_conductivity": 35.4, "part_of_the_mean_Hall_coefficient_1e-10_m3_C": -3.35}]}, "magnetoresistance": {"about": "The rise of the resistivity in a field, in % and to no finer than 0.001, for equal paths. It depends only on the field times the path. A mean is over fields and currents along x, y and z. These values have no lab check.", "transverse_mean": {"r²SCAN": {"100 T nm": 0.55, "1000 T nm": 30.0}, "PBEsol": {"100 T nm": 0.7, "1000 T nm": 38.0}, "LAK": {"100 T nm": 0.5, "1000 T nm": 28.0}, "HSE06": {"100 T nm": 0.46, "1000 T nm": 32.0}, "r²SCAN with spin–orbit coupling": {"100 T nm": 0.48, "1000 T nm": 30.0}}, "longitudinal_mean": {"r²SCAN": {"100 T nm": 0.37, "1000 T nm": 17.0}, "PBEsol": {"100 T nm": 0.52, "1000 T nm": 19.0}, "LAK": {"100 T nm": 0.33, "1000 T nm": 16.0}, "HSE06": {"100 T nm": 0.34, "1000 T nm": 20.0}, "r²SCAN with spin–orbit coupling": {"100 T nm": 0.34, "1000 T nm": 17.0}}}, "Fermi_surface": {"r²SCAN": {"rho_lambda_1e-16_ohm_m2": 25.4, "mean_speed_1e5_m_s": 4.36, "ballistic_conductance_1e15_S_m2": {"(001)": 0.287, "(110)": 0.295, "(111)": 0.294}}, "PBEsol": {"rho_lambda_1e-16_ohm_m2": 27.2, "mean_speed_1e5_m_s": 3.91, "ballistic_conductance_1e15_S_m2": {"(001)": 0.267, "(110)": 0.275, "(111)": 0.277}}, "LAK": {"rho_lambda_1e-16_ohm_m2": 24.9, "mean_speed_1e5_m_s": 4.43, "ballistic_conductance_1e15_S_m2": {"(001)": 0.294, "(110)": 0.301, "(111)": 0.301}}, "HSE06": {"rho_lambda_1e-16_ohm_m2": 27.3, "mean_speed_1e5_m_s": 4.77, "ballistic_conductance_1e15_S_m2": {"(001)": 0.271, "(110)": 0.274, "(111)": 0.275}}, "r²SCAN with spin–orbit coupling": {"rho_lambda_1e-16_ohm_m2": 25.8, "mean_speed_1e5_m_s": 4.29, "ballistic_conductance_1e15_S_m2": {"(001)": 0.285, "(110)": 0.289, "(111)": 0.29}}}, "at_0_K": {"Hall_coefficient_1e-10_m3_C": {"r²SCAN": {"equal_mean_free_paths": 6.39, "equal_relaxation_times": 7.79}}, "largest_change_of_a_component_with_finer_meshes_and_sheets_in_r²SCAN": {"equal_mean_free_paths": {"1e-10_m3_C": 0.006, "percent_of_the_largest_component": 0.1}, "equal_relaxation_times": {"1e-10_m3_C": 0.007, "percent_of_the_largest_component": 0.1}}}, "copper_calculated_likewise": {"Hall_coefficient_at_295_K_1e-10_m3_C": {"with_the_phonons'_scattering": {"r²SCAN": -0.399, "PBEsol": -0.389, "RPBE": -0.477}, "equal_mean_free_paths": {"r²SCAN": -0.357, "PBEsol": -0.358, "LAK": -0.35, "HSE06": -0.375}, "equal_relaxation_times": {"r²SCAN": -0.452, "PBEsol": -0.453, "LAK": -0.444, "HSE06": -0.472}}, "transverse_magnetoresistance_at_100_T_nm_percent": {"r²SCAN": 0.027, "PBEsol": 0.027, "LAK": 0.027, "HSE06": 0.028}}, "structure_in_r²SCAN": {"conventional_cell": {"lengths_A": [5.0697, 5.0697, 5.0697], "angles_deg": [90.0, 90.0, 90.0]}, "primitive_vectors_A": [[-2.5348, 2.5348, 2.5348], [2.5348, -2.5348, 2.5348], [2.5348, 2.5348, -2.5348]], "fractional_sites": [["Ba", 0.0, 0.0, 0.0]]}, "notes_on_the_results": {"doubts": ["In r²SCAN the search found a spin-polarised state 17 meV an atom lower, with next to no net moment on any atom. It wasn't taken, so the values are those of the state without spin. r²SCAN tends to overstate metals' magnetism, so the real crystal may have no such state."]}, "run_times": ["r²SCAN relaxation of the crystal, with a search for lower electronic states, in our DFT code (1 atoms): 65 s on 32 vCPUs (AMD EPYC 9755).", "r²SCAN Fermi sheets at 295 K, with their orbits in a magnetic field, in our DFT code (1 atoms): 30 s on 16 vCPUs (Intel Xeon).", "r²SCAN Fermi sheets at 0 K, with their orbits in a magnetic field, in our DFT code, 2 runs (1 atoms): 6 to 13 s each on 16 vCPUs (AMD EPYC, Intel Xeon).", "PBEsol Fermi sheets at 295 K, with their orbits in a magnetic field, in our DFT code (1 atoms): 43 s on 16 vCPUs (Intel Xeon).", "LAK Fermi sheets at 295 K, with their orbits in a magnetic field, in our DFT code (1 atoms): 43 s on 16 vCPUs (Intel Xeon).", "HSE06 Fermi sheets at 295 K, with their orbits in a magnetic field, in our DFT code (1 atoms): 41 s on 16 vCPUs (Intel Xeon).", "r²SCAN with spin–orbit coupling Fermi sheets at 295 K, with their orbits in a magnetic field, in our DFT code (1 atoms): 40 s on 16 vCPUs (Intel Xeon).", "r²SCAN phonons and their Hall coefficient, in our DFT code (1 atoms): 94 s on 32 vCPUs (Intel Xeon).", "PBEsol relaxation of the crystal, with a search for lower electronic states, in our DFT code (1 atoms): 16 s on 32 vCPUs (Intel Xeon).", "PBEsol phonons and their Hall coefficient, in our DFT code (1 atoms): 38 s on 32 vCPUs (AMD EPYC).", "RPBE relaxation of the crystal, with a search for lower electronic states, in our DFT code (1 atoms): 15 s on 32 vCPUs (AMD EPYC 9755).", "RPBE phonons and their Hall coefficient, in our DFT code (1 atoms): 99 s on 32 vCPUs (AMD EPYC 9755)."]}